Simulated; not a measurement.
{"formula": "YIr2Si2", "space_group": "I4/mmm", "property": "Bader charges", "method": {"name": "r²SCAN, with Bader's analysis of the density", "program": "our DFT code", "known_error": "In our tests on over 100 crystals, our DFT code's and VASP's mean charges of an element differed by 0.01 e in the median, and by about 0.3 e at most, in perchlorates, where our DFT code's match a calculation with all the electrons."}, "notes": ["A Bader charge is not an oxidation state: in a salt it's usually smaller, and in an alloy it also counts how the atoms share the space.", "Our own script averages the atoms' charges, and gives any maximum of the density on a bond between two like atoms of a non-metal or metalloid to those atoms.", "Electrons between the atoms, as in an electride, count as an atom's unless the density has a maximum there.", "The values leave out spin–orbit coupling."], "caution": "The crystal's structure or ground state is in some doubt; see the notes after the results.", "structure": {"cell": {"a": 4.061, "c": 9.935}, "sites": [["Y", "2a", 0, 0, 0], ["Ir", "4d", 0, 0.5, 0.25], ["Si", "4e", 0, 0, 0.3778]], "relaxed_in": "r²SCAN", "starting_structure": "a calculated one from the Materials Project"}, "values": {"mean_charges_e": {"Y": 1.79, "Ir": -1.65, "Si": 0.75}, "mean_basin_volumes_Å3": {"Y": 14.3, "Ir": 21.7, "Si": 12.1}}, "ground_state": {"method": "r²SCAN", "program": "our DFT code", "energy_above_hull_meV_per_atom": 0, "magnetic_order": "none"}, "notes_on_the_results": {"notes": ["The remaining notes are on the crystal's structure and ground state.", "Learned potentials relaxed some other structures of this formula and put them higher, and DFT didn't calculate them, so one may still be lower."]}, "run_times": {"this_property": ["Our DFT code, r²SCAN single point with Bader charges (5 atoms, 1,125 k-points): 13 s on 4 vCPUs (AMD EPYC)."]}}